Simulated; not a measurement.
{"formula": "Cu2NiGeTe4", "space_group": "I-42m", "property": "electric field gradients and quadrupole couplings", "method": {"name": "r²SCAN+rVV10", "program": "our DFT code", "known_error": "In our tests on 74 crystals, none a known magnet or with a U, 83 quadrupole couplings lay typically 10% from the measured ones, but small ones can be far off, and in four salts with nearly degenerate d orbitals Fe's Mössbauer splittings were mostly 1.6 to 3 times too large."}, "notes": ["The gradients are for atoms at rest. Vzz is the tensor's principal value of largest size. A coupling is the size of eQVzz/h, for the isotope's tabulated quadrupole moment Q (Stone, IAEA, INDC(NDS)-0833, 2021).", "Spin–orbit coupling is left out, which can move the gradients at and beside Te. In our tests it moved some heavy elements' by next to nothing, and Bi's in Bi₂Se₃ by over half.", "The gradient at Ni is less sure than the known error says. In our repeats of gradients over 0.3 × 10²¹ V/m² that passed our other checks, our DFT code's and VASP's sizes differed by over a quarter at 17 of 48 sites of Ni and 12 of 44 of Ir, against 4% of all others.", "The gradients are those of the magnetic state, whose order, uneven filling of the orbitals or slight distortion can give a site a gradient or an asymmetry that the structure's symmetry forbids. Where it makes a site's atoms differ, the largest is given. An NQR line leaves out the hyperfine field of that order, which would split it."], "caution": "Some of these results are doubtful; see the notes after them.", "structure": {"cell": {"a": 5.91, "c": 11.618}, "sites": [["Cu", "4d", 0, 0.5, 0.25], ["Ni", "2a", 0, 0, 0], ["Ge", "2b", 0, 0, 0.5], ["Te", "8i", 0.237, 0.237, 0.1276]], "relaxed_in": "r²SCAN+rVV10", "starting_structure": "a calculated one from the Open Quantum Materials Database"}, "values": {"sites": {"Cu": {"Vzz_1e21_V_per_m2": -0.95, "asymmetry": 0.0, "Vzz_axis": "along c", "isotope": "63Cu", "quadrupole_coupling_size_MHz": 5.05, "highest_NQR_line_MHz": 2.53}, "Ni": {"Vzz_1e21_V_per_m2": -0.48, "asymmetry": 0.0, "isotope": "61Ni", "quadrupole_coupling_size_MHz": 1.89, "highest_NQR_line_MHz": 0.943}, "Ge": {"Vzz_1e21_V_per_m2": 0.24, "asymmetry": 0.0, "isotope": "73Ge", "quadrupole_coupling_size_MHz": 1.12, "highest_NQR_line_MHz": 0.187}, "Te": {"Vzz_1e21_V_per_m2": 38.9, "asymmetry": 0.16}}}, "ground_state": {"method": "r²SCAN+rVV10", "program": "our DFT code", "energy_above_hull_meV_per_atom": 75, "magnetic_order": "antiferromagnetic", "kind_of_order_is_decided_in_this_method": false}, "notes_on_the_results": {"notes": ["By Löwdin's projections, Cu's d orbitals hold 9.77 electrons, and dxy + dx²−y² − (dxz + dyz)/2 − dz² is −0.02, with z along the axis of Vzz. These counts move charge from anions to cations, so they compare only between sites with like neighbours, and to about 0.03 electron. A positive imbalance makes Vzz more positive, but uneven p orbitals, which aren't counted, often outweigh it.", "At Ni, Ge and Te, a coarser mesh of k-points may change the gradient by up to a quarter, or by 0.04 × 10²¹ V/m² where it is small.", "The remaining notes are on the crystal's structure and ground state.", "The magnetic order is undecided, since the lowest states are too close to rank with confidence. DFT often gives a metal weak moments that the real one lacks, so this one's may not be real."]}, "run_times": {"this_property": ["Our DFT code, r²SCAN+rVV10 single point with electric field gradients, 2 runs (16 atoms, spin-polarised): 57 s (216 k-points) and 87 s (486 k-points) on 16 vCPUs (AMD EPYC).", "Our DFT code, r²SCAN+rVV10 single point (16 atoms, 216 k-points, spin-polarised): 66 s on 16 vCPUs (AMD EPYC).", "Together these used 56 vCPU-minutes."]}}